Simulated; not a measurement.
{"formula": "LuNi2Sn", "space_group": "Fm-3m", "property": "optical response and colour of a metal", "method": {"name": "r²SCAN", "program": "dft", "known_error": "In our tests on 21 metals, its reflectance near 633 nm missed the measured one by 4 percentage points in the median, but by 19 to 28 in copper, TiN and AuAl₂, and in an earlier test by 38 in VN."}, "notes": ["The spectrum is that of independent particles, without local fields or spin–orbit coupling. The free electrons' damping isn't calculated, but taken as 0.1 eV. The transitions between bands are smeared by 0.1 eV, and their lifetimes, which would smooth peaks and dips, are left out.", "A reflectance is a flat surface's at normal incidence, and the colour is that of its mirror reflection in daylight. They and ε are means over polarisations. The film is free-standing and has that mean ε, and the sunlight is AM1.5G. The sphere is far smaller than the wavelength, and a value for a range is a mean over photon energy.", "The lowest plasmon is taken as the first energy at which ε₁ rises through zero with an ε₂ under 2, or under 5 if that zero is sharp. The strongest peak of energy loss can lie far higher. Over 8 eV ε₁ often grazes zero, so the plasmon can be many eV wide, and another zero could have counted. Its energy hasn't been tested against measurement.", "The remaining notes are on the crystal's structure and ground state.", "A real form can lie above another if it is made at high pressure or temperature. DFT can also misrank two forms, as r²SCAN puts rutile above anatase, and hcp Co above bcc."], "caution": "The crystal's structure or ground state is in some doubt; see the notes after the results.", "values": {"unscreened_plasma_energy_of_free_electrons_eV": 4.06, "lowest_plasmon_eV": 14.86, "interband_onset_eV": null, "reflectance_percent": {"450 nm": 40, "550 nm": 51, "633 nm": 59, "650 nm": 60}, "permittivity_at_633_nm": {"ε1": -6.1, "ε2": 18}, "interband_ε2": {"0.5 eV": 44, "0.75 eV": 30, "1 eV": 28, "1.25 eV": 24, "1.5 eV": 22, "2 eV": 16, "3 eV": 8.9, "5 eV": 11}, "plasmonic_quality_−ε1/ε2_at_633_nm": 0.34, "colour_CIELAB": {"L*": 76, "a*": 6, "b*": 12, "C*": 13}, "sunlight_absorbed_by_an_opaque_piece_percent": 46, "daylight_through_a_10_nm_film_percent": 35, "absorption_of_a_small_sphere_in_water_um2_per_um3": {"400 to 700 nm": 20, "700 to 1350 nm": 5.7}, "mean_interband_ε2_from_800_to_2500_nm": 28}, "structure": {"cell": {"a": 6.342}, "sites": [["Lu", "4a", 0, 0, 0], ["Ni", "8c", 0.25, 0.25, 0.25], ["Sn", "4b", 0.5, 0.5, 0.5]], "relaxed_in": "r²SCAN", "starting_structure": "a measured one from the Crystallography Open Database"}, "ground_state": {"method": "r²SCAN", "program": "dft", "energy_above_hull_meV_per_atom": 40, "magnetic_order": "none"}, "notes_on_the_results": {"notes": ["The mean ε₁ first rises through zero at 1.22 eV, but with an ε₂ of 25 that is too damped to count as a plasmon. The lowest zero that is sharp, or has little loss, is the plasmon at 14.86 eV.", "Up to 8 eV, the mean ε₂ of the transitions between bands has a local peak of 14 at 5.7 eV. It is already over 1 at 0.3 eV, the lowest energy that is looked at, so no onset is given. A clear window, in which it stays under 1 just above the plasmon, is looked for only where the plasmon lies under 5 eV.", "Between 0.5 and 5 eV, a small sphere of it in water absorbs with its most prominent peak at 2.36 eV, where its cross-section for each volume is 25 μm² per μm³ and ε is −1.1 + 9.4i. By 5 eV that cross-section has risen further, to 36. The sphere's plasmon needs ε₁ near −3.5 and a small ε₂.", "The remaining notes are on the crystal's structure and ground state.", "The crystal lies 40 meV per atom above another structure of this formula, one from OQMD in space group P6_3/mmc."]}, "run_times": {"this_property": ["r²SCAN single point with independent-particle optics (4 atoms, 1,024 k-points, 35 empty bands): 83 s on 4 vCPUs (AMD EPYC)."]}}